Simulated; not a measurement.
{"formula": "Nd3CuGeSe7", "space_group": "P6_3", "property": "refractive index and optical absorption", "method": {"name": "r²SCAN+rVV10 by independent particles, moved to HSE06's gap, without excitons, local fields, phonons or spin–orbit coupling", "program": "our DFT code", "known_error": "We have no test with 4f electrons held in the core, and in our tests on 54 other crystals with direct gaps over 1.2 eV, it missed the refractive index measured below the gap by 3% on average."}, "notes": ["The 4f electrons of Nd are held in the core, so every transition from or to them is missing, and the real crystal can absorb light below these onsets.", "The onsets share the error of HSE06's gap. In our tests on 80 compounds of Cu or Ag, HSE06 missed the measured gap by 0.35 eV on average, and was usually too narrow.", "Coordinates of k are in the reciprocal axes of the conventional cell.", "The remaining notes are on the crystal's structure and ground state.", "Nd is calculated as trivalent, with its 4f electrons held in the core, so their moment and levels are left out. Its PAW file is pslibrary's, regenerated with an added f projector that was set by agreement with VASP.", "r²SCAN+rVV10 puts Cu's and Ag's filled d levels too high, so such a compound's gap is typically 0.6 to 1.1 eV too narrow, and can close."], "values": {"refractive_index_at_long_wavelengths": 2.82, "electronic_permittivity": 7.97, "refractive_index_at_589_nm": 3.12, "refractive_index_at_589_nm_by_polarisation": {"across c": 3.16, "along c": 3.03}, "birefringence_at_long_wavelengths": 0.076, "birefringence_at_589_nm": 0.131, "abbe_number": null, "onset_of_direct_absorption_at_1_per_μm_eV": 2.44, "onset_above_band_gap_eV": 0.32, "onset_of_direct_absorption_at_10_per_μm_eV": 2.92, "direct_absorption_at_589_nm_per_μm": 0, "efficiency_of_an_ideal_solar_cell_0.5_μm_thick_by_direct_absorption_percent": 12.0}, "structure": {"cell": {"a": 10.55, "c": 6.097}, "sites": [["Nd", "6c", 0.1315, 0.3561, 0], ["Cu", "2a", 0, 0, 0.0321], ["Ge", "2b", "1/3", "2/3", 0.4157], ["Se", "2b", "1/3", "2/3", 0.7964], ["Se", "6c", 0.0952, 0.256, 0.5203], ["Se", "6c", 0.0982, 0.5787, 0.2596]], "relaxed_in": "r²SCAN+rVV10", "starting_structure": "a calculated one from the Materials Project"}, "ground_state": {"method": "r²SCAN+rVV10", "program": "our DFT code", "energy_above_hull_meV_per_atom": 0, "magnetic_order_without_4f_moments": "none"}, "notes_on_the_results": {"notes": ["Every transition is moved up by 0.60 eV, which makes the least direct gap 2.16 eV, as in HSE06. The band gap in HSE06 is 2.13 eV, and without phonons nothing is absorbed between the two.", "The transition across r²SCAN+rVV10's least direct gap, at a point near k = (0, 0, 0.32), is forbidden or nearly so: its Kane energy 2|p|²/m is under 0.01 eV. The first transition at that point whose mean Kane energy is 1 eV or more lies 1.20 eV higher.", "Some polarisation reaches 1 per μm at 2.41 eV, and at 2.61 eV all of them do, a spread of 0.20 eV. By axis, it is first reached at 2.41 eV across c and 2.61 eV along c.", "Up to 9 eV, the mean ε₂, smoothed by 0.1 eV, has peaks of 8.8 at 3.8 eV and 11 at 5.4 eV.", "The mean index rises by 0.3789 from 656 to 486 nm, for an Abbe number of 5.6, which doesn't count, since the crystal absorbs at or near those wavelengths.", "Sunlight (AM1.5G) offers 12.0 mA/cm² above the band gap of 2.13 eV, of which a film 500 nm thick on a mirror, with no reflection at its front, absorbs 7.2. With only the radiative loss of a perfect absorber with that gap, a film's efficiency would be 12.0%."]}, "run_times": {"this_property": ["Our DFT code, HSE06 single point with band energies (24 atoms, 36 k-points, bands at 5 k-points): 7.7 min on 32 vCPUs (Intel Xeon).", "Our DFT code, r²SCAN+rVV10 single point with independent-particle optics (24 atoms, 45 k-points, 316 bands, k·p interpolation between the k-points): 4.4 min on 4 vCPUs (AMD EPYC).", "Our DFT code, r²SCAN+rVV10 single point with independent-particle optics (24 atoms, 45 k-points, 1 k-point for the optics, 72 empty bands): 50 s on 16 vCPUs (AMD EPYC).", "Together these used 4.6 vCPU-hours."]}}